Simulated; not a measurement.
{"formula": "PrNdCu2O2S2", "space_group": "P4mm", "property": "refractive index and optical absorption", "method": {"name": "r²SCAN by independent particles, moved to HSE06's gap, without excitons, local fields, phonons or spin–orbit coupling", "program": "our DFT code", "known_error": "We have no test with 4f electrons held in the core, and in our tests on 54 other crystals with direct gaps over 1.2 eV, it missed the refractive index measured below the gap by 3% on average."}, "notes": ["The 4f electrons of Pr and Nd are held in the core, so every transition from or to them is missing, and the real crystal can absorb light below these onsets.", "The onsets share the error of HSE06's gap. In our tests on 80 compounds of Cu or Ag, HSE06 missed the measured gap by 0.35 eV on average, and was usually too narrow.", "The remaining notes are on the crystal's structure and ground state.", "Pr and Nd are calculated as trivalent, with their 4f electrons held in the core, so those moments and levels are left out. Their PAW files are pslibrary's, regenerated with an added f projector that was set by agreement with VASP.", "Pr's filled 4f level can really lie above the anions' bands, and narrow the gap greatly.", "r²SCAN puts Cu's and Ag's filled d levels too high, so such a compound's gap is typically 0.6 to 1.1 eV too narrow, and can close."], "structure": {"cell": {"a": 3.943, "c": 8.472}, "sites": [["Pr", "1a", 0, 0, 0], ["Nd", "1b", 0.5, 0.5, 0.2931], ["Cu", "2c", 0.5, 0, 0.6457], ["O", "2c", 0.5, 0, 0.1491], ["S", "1a", 0, 0, 0.4846], ["S", "1b", 0.5, 0.5, 0.8092]], "relaxed_in": "r²SCAN", "starting_structure": "a calculated one from the Open Quantum Materials Database"}, "values": {"refractive_index_at_long_wavelengths": 2.48, "electronic_permittivity": 6.16, "refractive_index_at_589_nm": 2.62, "refractive_index_at_589_nm_by_polarisation": {"across c": 2.67, "along c": 2.51}, "birefringence_at_long_wavelengths": 0.119, "birefringence_at_589_nm": 0.156, "abbe_number": 13, "onset_of_direct_absorption_at_1_per_μm_eV": 2.94, "onset_above_band_gap_eV": 0.06, "onset_of_direct_absorption_at_10_per_μm_eV": 3.7, "direct_absorption_at_589_nm_per_μm": 0, "efficiency_of_an_ideal_solar_cell_0.5_μm_thick_by_direct_absorption_percent": 5.0}, "ground_state": {"method": "r²SCAN", "program": "our DFT code", "energy_above_hull_meV_per_atom": 8, "magnetic_order_without_4f_moments": "none"}, "notes_on_the_results": {"notes": ["Every transition is moved up by 0.78 eV, which makes the least direct gap 2.88 eV, as in HSE06. That is also its band gap.", "The transition across r²SCAN's least direct gap, at Γ, is allowed: its Kane energy 2|p|²/m is 1.59 eV, as a mean over polarisations (2.4 across c and 0.00 along c). That is summed over the 2 transitions within about 0.03 eV of the lowest.", "Some polarisation reaches 1 per μm at 2.91 eV, and at 3.26 eV all of them do, a spread of 0.35 eV. By axis, it is first reached at 2.91 eV across c and 3.26 eV along c.", "Up to 10 eV, the mean ε₂, smoothed by 0.1 eV, has peaks of 6.7 at 4.8 eV, 8.7 at 7.2 eV, 9.0 at 8.2 eV and 7.1 at 9.3 eV.", "Sunlight (AM1.5G) offers 2.5 mA/cm² above the band gap of 2.88 eV, of which a film 500 nm thick on a mirror, with no reflection at its front, absorbs 2.1. With only the radiative loss of a perfect absorber with that gap, a film's efficiency would be 5.0%."]}, "run_times": {"this_property": ["Our DFT code, HSE06 single point with band energies (8 atoms, 64 k-points, bands at 3 k-points): 25 s on 16 vCPUs (AMD EPYC).", "Our DFT code, r²SCAN single point with independent-particle optics (8 atoms, 128 k-points, 80 bands, k·p interpolation between the k-points): 60 s on 4 vCPUs (Intel Xeon).", "Our DFT code, r²SCAN single point with independent-particle optics (8 atoms, 128 k-points, 1 k-point for the optics, 23 empty bands): 20 s on 4 vCPUs (Intel Xeon).", "Together these used 12 vCPU-minutes."]}}